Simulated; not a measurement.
{"formula": "Al3.5Ir0.5C3", "space_group": "R-3m", "property": "random alloy", "of": {"alloy": "(Al1-xIrx)4C3", "x": 0.125}, "method": {"name": "r²SCAN on a special quasirandom cell of 56 atoms, at 0 K and without the entropy of mixing; the gap is HSE06's without spin–orbit coupling, from that cell's highest filled level to its lowest empty one", "program": "The DFT code, and icet 4.0 for the arrangement", "known_error": "In our tests on nine compounds of Pd, Pt or Ir without moments, none an oxide, fluoride or chloride, HSE06 missed the measured gap by 0.3 eV on average, either way."}, "notes": ["The gap is that of one small arrangement, whose outermost levels may lie on a few atoms, so it can differ in a larger cell.", "Spin–orbit coupling is left out, which may narrow the gap.", "The cell holds only 4 Ir atoms, so it is a rough stand-in for a random alloy.", "The distances are means over each shared site's 4 nearest atoms.", "Ir is spread evenly over 2 kinds of site, though real atoms may prefer one.", "The formation energy is relative to fcc Al, fcc Ir and graphite."], "caution": "Some of these results are doubtful; see the notes after them.", "structure": {"cell": {"a": 3.371, "c": 25.008}, "sites": [[{"Al": 0.875, "Ir": 0.125}, "6c", 0, 0, 0.1288], [{"Al": 0.875, "Ir": 0.125}, "6c", 0, 0, 0.2962], ["C", "3a", 0, 0, 0], ["C", "6c", 0, 0, 0.217]], "relaxed_in": "r²SCAN", "starting_structure": "one between the relaxed Al4C3 and Ir4C3, both begun in the structure of Al4C3, which is a measured one from the Crystallography Open Database"}, "values": {"band_gap_eV": 0.9, "mixing_energy_meV_per_atom": 86.4, "interaction_parameter_eV_per_shared_site": 1.382, "formation_energy_eV_per_atom": -0.009, "net_spin_moment_μB_per_atom": 0.0, "density_g_per_cm3": 4.59, "volume_Å3_per_atom": 11.72, "volume_above_vegards_law_percent": 1.1, "mean_nearest_neighbour_distances_Å": {"Al–C": 2.06, "Ir–C": 2.21}}, "ground_state": {"method": "r²SCAN", "program": "dft", "energy_above_hull_meV_per_atom": 318}, "notes_on_the_results": {"notes": ["Ir4C3 keeps this space group, but differs much from Al4C3 in its atoms' places or its cell's shape, and the mixing energy and Vegard's law are taken from that form.", "By a learned potential, Ir4C3 would distort in this structure and gain 155 meV per atom. Its energy and volume leave that out, while the alloy's cell was free to distort, so the mixing energy may be too low, and the departure from Vegard's law may be the distortion's.", "Among measured and predicted phases the hull is of Al4C3 (R-3m), Ir2Al5 (P6_3/mmc) and C, and lies 232 meV per atom below those end members.", "Neither end member was found to have moments, and the cell was started with parallel spins on Ir. Another cell, which was started without spin, gave a mixing energy of 86.4 meV per atom, at x = 0.125. No other start was tried, so a lower state may exist.", "The cell ended with next to no moment.", "The structure is the supercell's average, in Al4C3's symmetry, and the atoms lie up to 0.60 Å from its sites. A learned potential took the relaxation's first steps, and DFT finished it."]}, "run_times": {"this_property": ["r²SCAN single point, 2 runs (7 atoms): 3 s (121 k-points, spin-polarised) and 3 s (578 k-points) on 4 vCPUs (AMD EPYC).", "r²SCAN relaxation (7 atoms, 121 k-points, 5 steps): 3 s on 4 vCPUs (AMD EPYC).", "r²SCAN single point with band energies, 2 runs (7 atoms, 121 k-points): 3 s (bands at 95 k-points) and 9 s (bands at 22 k-points) on 4 vCPUs.", "The learned potential PET-MAD, first guess at the structure, which DFT may not use (7 atoms): 15 s on 4 vCPUs (AMD EPYC).", "r²SCAN single point, 10 runs: from 6 s (7 atoms, 121 k-points, spin-polarised) to 16 s (14 atoms, 256 k-points, spin-polarised, light settings) on 4 vCPUs (AMD EPYC), summing to 95 s.", "r²SCAN single point, 4 runs: from 11 s (14 atoms, 216 k-points, spin-polarised, light settings) to 94 s (56 atoms, 150 k-points) on 16 vCPUs (AMD EPYC), summing to 3.4 min.", "r²SCAN relaxation, 3 runs (7 atoms): from 6 s (196 k-points, 3 steps) to 15 s (432 k-points, 6 steps) on 4 vCPUs (AMD EPYC), summing to 35 s.", "r²SCAN relaxation, 4 runs: from 10 s (7 atoms, 1,024 k-points, 4 steps) to 3.7 min (56 atoms, 72 k-points, spin-polarised, 7 steps) on 16 vCPUs (AMD EPYC), summing to 8.6 min.", "r²SCAN single point with band energies (7 atoms, 675 k-points, bands at 276 k-points): 17 s on 4 vCPUs (AMD EPYC).", "r²SCAN single point with band energies, 3 runs (56 atoms, 48 k-points): from 43 s (bands at 15 k-points) to 1.7 min (bands at 126 k-points) on 16 vCPUs (AMD EPYC), summing to 4.0 min.", "The learned potential PET-OMat, relaxations of the shaken end members, with the choice of their supercell (56 atoms): 3.0 min on 4 vCPUs (AMD EPYC).", "icet and the learned potential PET-OMat, search for a special quasirandom structure, and its relaxation to start DFT from (56 atoms): 57 s on 4 vCPUs (AMD EPYC).", "r²SCAN relaxation, unconverged, 9 runs (56 atoms, 72 k-points): from 2.1 min (6 steps) to 5.3 min (spin-polarised, 6 steps) on 16 vCPUs (AMD EPYC), summing to 31 min.", "HSE06 single point with band energies (56 atoms, 18 k-points, bands at 6 k-points): 55 s on 32 vCPUs (AMD EPYC).", "Together these used 14 vCPU-hours.", "Its runs, timed or not, include those on its pure end members."]}}